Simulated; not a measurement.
{"title": "an adsorbed TiCl₂ taking Cl from the terrace, and leaving as TiCl₃, on Ti(0001) with 6 Cl on the cell's terrace", "sort": "a metal adatom's uptake of a ligand, and its desorption", "process": "chemical etching, by neutral molecules or atoms in a vacuum, with no ions, light or solvent", "equation": "*TiCl₂ + *Cl → TiCl₃(g)", "notation": "A star marks an atom or group that is bound to the metal, and (g) one molecule in the gas. The adatom is written with every ligand that touches it, whether or not that also touches the terrace.", "surface": "Ti(0001), with one Ti adatom as *TiCl₂, and 6 further Cl on the terrace in each cell (5.1 per nm²). A learned potential relaxed 240 arrangements, and DFT 3 of the lowest that have just those ligands on the adatom, a further Cl near it and a whole terrace. The lowest that kept those ligands and the terrace in DFT began the search for paths. But the energies count from a form that r²SCAN+rVV10 puts about 0.06 eV lower. It came from a later check, which compared the minima that DFT had already met with any new ones that a learned potential proposed and DFT relaxed, with the further Cl at any distance. Another may be lower still.", "series": [{"series": "A metal's adatom takes a ligand from the terrace and desorbs (the element that it takes: Cl; the atoms of that element that it already has: 2; its other ligands, which are O atoms: 0; the atoms of that element on the cell's terrace: 6)", "what_changes": "the metal and its face", "here": "Ti on Ti(0001)"}, {"series": "A metal's adatom takes a ligand from the terrace and desorbs (the metal and its face: Ti on Ti(0001); the element that it takes: Cl; its other ligands, which are O atoms: 0; the atoms of that element on the cell's terrace: 6)", "what_changes": "the atoms of that element that it already has", "here": 2}, {"series": "A metal's adatom takes a ligand from the terrace and desorbs (the metal and its face: Ti on Ti(0001); the element that it takes: Cl; the atoms of that element that it already has: 2; its other ligands, which are O atoms: 0)", "what_changes": "the atoms of that element on the cell's terrace", "here": 6}], "method": {"slab": "The slab was cut from the bulk crystal, with 4 atomic layers. The lowest 2 are held at the bulk's places. For this record DFT relaxed all but the 32 held atoms of the slab's 73 (Ti₆₅Cl₈), in a periodic cell of 11.71 by 11.71 Å at 120° (1.19 nm²) that is 22.5 Å high.", "dft": "Plane-wave PAW DFT, with a cutoff of 510 eV (around which the plane waves fade out), a 3×3 mesh of k-points centred on Γ, Gaussian smearing of 0.2 eV and a dipole correction. Each gas is one molecule in a box, at the same cutoff. Structures were converged on r²SCAN+rVV10's own forces, to 0.03 eV/Å unless a doubt says otherwise, by our optimiser, in which a learned potential only chooses the next point. Each energy is then a single point with a search for lower electronic states, magnetic ones included. That search keeps the metal's magnetic order.", "search": "Paths were searched with the potential PET-MAD (PET-MAD-S 1.6, learned from r²SCAN without spin), with D3(BJ) added. From 8 choices of reacting atoms it relaxed 386 poses with the bonds half made, tried to climb from 23 of them to saddles, and drove the bonds from 40 other starts, and found 28 paths, repeats included. The choices were of these sorts: with Cl pulled along the terrace; with Cl pulled off the terrace. 5 of the lowest paths were then tried in DFT. Each saddle has a negative curvature in DFT, and was followed down on both sides. A lower path, or another reaction altogether, may exist. Beside those counts, a second search from 56 new starts, with another learned potential, offered DFT three further paths. The path from those searches leaves out a move of over 1 Å on the terrace. So a learned potential tried 188 hops, turns and uptakes, in search of a whole route, with any minima that the terrace's symmetry or an exchange of like atoms relates taken as one. DFT sized 1 route, by a few steps of relaxation at new minima, and across the proposed modes of new saddles. The record gives the best that DFT then followed, with each saddle converged and followed down on both sides. Not every saddle's vibrations were calculated, and at those without, only a few directions were tested for a second negative curvature.", "zero_point_terms": "They are harmonic, from the vibrations of 9 atoms at and around the reacting bonds, with all the others held.", "warnings": "The optimiser's points go through the program's interface for dynamics, which can warn of a trajectory's energy whenever the search jumps to an unrelated structure. A real change of electronic state at a given structure shows against its single point, and is then listed as a doubt."}, "known_errors": ["This sort of step hasn't been checked against measurements. In a related check of 14 measured bonds of H, O, Cl and I atoms to metals, r²SCAN+rVV10 overbound by a mean 12% (28% in the four with a halogen), where RPBE erred by 5%.", "In 25 such steps whose site and path were searched again, from other seeds and harder, the barrier moved by a mean 0.09 eV (16%). It fell by 0.1 to 0.2 eV in four, and rose by 0.1 to 0.5 eV in six. ", "Energies are electronic ones, extrapolated to no smearing, with no zero-point, thermal or entropy terms and no spin–orbit coupling. They hold for this slab and coverage, and the slab's size wasn't varied for this case.", "The adatom stands for one that a step edge, an ion or earlier etching has supplied, and the cost of making it isn't included. Real metals often etch through a thicker reacted layer, or as dimers and trimers, which weren't calculated."], "doubts": ["The leaving molecule has an open shell, for which semilocal DFT without spin–orbit coupling is less sure. That bears only on the energies to the gas.", "Some of these results are doubtful; see the notes after them."], "reacting_bonds": {"mechanism_searched": "The adatom binds one more Cl, which may also stay bound to the terrace. The path ends at the adsorbed TiCl₃, if that has a minimum, and the desorption is then given only as an energy.", "bonds_to_form": ["Ti65–Cl69"], "bonds_free_to_break_or_stay": ["Ti53–Cl69", "Ti56–Cl69", "Ti57–Cl69"]}, "outcome": "5 saddles were found on the path. The step's largest rise is from the surface before the step to the products apart. The path's end is barely a minimum, and would hardly last. At the path's end the new ligand is on 3 terrace atoms.", "values": [{"quantity": "barrier", "definition": "The energy of saddle 5 less that of the surface before the step. It's the path's largest rise from a minimum to a later saddle.", "eV": {"r²SCAN+rVV10": 0.26, "rev-vdW-DF2": 0.33, "RPBE": 0.2}, "agreement": "The slab's 2 methods with dispersion span 0.07 eV, or 27% of r²SCAN+rVV10's value.", "zero_point_term_to_add_eV": {"r²SCAN+rVV10": -0.01}}, {"quantity": "reverse barrier", "definition": "The energy of saddle 5 less that of the path's end. It's the largest such rise on the way back from the path's end, from a minimum that has the new bond, and before any clearly lower one that lacks it.", "eV": {"r²SCAN+rVV10": 0.03, "rev-vdW-DF2": 0.0, "RPBE": -0.01}, "agreement": "The slab's 2 methods with dispersion span 0.03 eV.", "zero_point_term_to_add_eV": {"r²SCAN+rVV10": -0.01}}, {"quantity": "largest rise", "definition": "Each method's own largest rise from one state to a later one, between the reactants and the products, among the states that it calculated. In r²SCAN+rVV10 it's from the surface before the step to the products apart.", "eV": {"r²SCAN+rVV10": 4.85, "rev-vdW-DF2": 5.11, "RPBE": 3.08}, "agreement": "The slab's 2 methods with dispersion span 0.26 eV, or 5% of r²SCAN+rVV10's value.", "zero_point_term_to_add_eV": {"r²SCAN+rVV10": -0.04}}, {"quantity": "reaction energy", "definition": "The energy of the products apart less that of the surface before the step. It's negative where the step releases energy. The surface after is the lowest of 4 relaxed forms.", "eV": {"r²SCAN+rVV10": 4.85, "rev-vdW-DF2": 5.11, "RPBE": 3.05}, "agreement": "The slab's 2 methods with dispersion agree on the sign, and span 0.26 eV, or 5% of r²SCAN+rVV10's value. RPBE, without dispersion, has the same sign as r²SCAN+rVV10.", "zero_point_term_to_add_eV": {"r²SCAN+rVV10": -0.04}}, {"quantity": "reaction energy before anything leaves", "definition": "The energy of the path's end less that of the surface before the step. The path's end may not be the adsorbed product's lowest form.", "eV": {"r²SCAN+rVV10": 0.24, "rev-vdW-DF2": 0.34, "RPBE": 0.21}, "zero_point_term_to_add_eV": {"r²SCAN+rVV10": -0.01}}, {"quantity": "desorption energy of what leaves", "definition": "The energy of the products apart less that of the path's end. It includes the surface's relaxation afterwards, and no barrier to it was searched for. The path's end may not be the adsorbed product's lowest form.", "eV": {"r²SCAN+rVV10": 4.61, "rev-vdW-DF2": 4.78, "RPBE": 2.84}, "agreement": "The slab's 2 methods with dispersion agree on the sign, and span 0.17 eV, or 4% of r²SCAN+rVV10's value. RPBE, without dispersion, has the same sign as r²SCAN+rVV10.", "zero_point_term_to_add_eV": {"r²SCAN+rVV10": -0.03}}, {"quantity": "reaction energy to the lowest adsorbed product found", "definition": "The energy of the lowest adsorbed product found, less that of the surface before the step. It came from a later check, which compared the minima that DFT had already met with any new ones that a learned potential proposed and DFT relaxed. No path to it is given. In it the adatom is on 4 terrace atoms, and has Cl at 2.43 Å (on 2 terrace atoms), Cl at 2.63 Å (on 3 terrace atoms) and Cl at 2.70 Å (on 3 terrace atoms).", "eV": {"r²SCAN+rVV10": 0.12, "rev-vdW-DF2": 0.21, "RPBE": 0.15}}, {"quantity": "desorption energy from the lowest adsorbed product found", "definition": "The energy of the products apart less that of this adsorbed product. No barrier to it was searched for.", "eV": {"r²SCAN+rVV10": 4.72, "rev-vdW-DF2": 4.91, "RPBE": 2.9}, "agreement": "The slab's 2 methods with dispersion agree on the sign, and span 0.19 eV, or 4% of r²SCAN+rVV10's value. RPBE, without dispersion, has the same sign as r²SCAN+rVV10."}], "rate_constants": {"about": "log₁₀ of rates in s⁻¹ over one saddle at one site, by harmonic transition-state theory. Each takes its method's energies, and r²SCAN+rVV10's quantum vibrations of the atoms that the zero-point terms cover, with those under 50 cm⁻¹ raised to that. The spread is that of the methods with dispersion. It isn't the whole error, since tunnelling, other paths, anharmonic motion and the other atoms' entropy are left out. None is given where a barrier is too low for the theory, or from a molecule that the method binds by under 3kT. They haven't been checked against measurements, and aren't rates of growth or etching.", "tables": [{"of": "From the surface before the step over saddle 5. The products lie above this saddle, so the whole step can be far slower.", "rates": [{"celsius": 25, "log10_per_second": {"r²SCAN+rVV10": 8.3, "rev-vdW-DF2": 7.2, "RPBE": 9.5}, "spread_in_decades": 1.1}, {"celsius": 250, "log10_per_second": {"r²SCAN+rVV10": 10.2, "rev-vdW-DF2": 9.6, "RPBE": 10.9}, "spread_in_decades": 0.6}, {"celsius": 600, "log10_per_second": {"r²SCAN+rVV10": 11.2, "rev-vdW-DF2": 10.8, "RPBE": 11.6}, "spread_in_decades": 0.4}]}]}, "notes": ["In the surface after the step the other adsorbed Cl atoms are in the lowest arrangement that was relaxed for this record, so the energies to the gas include their rearranging.", "rev-vdW-DF2's values are less sure, since the program warned of the surface before the step, the surface after the step, saddle 1, saddle 2, saddle 3, saddle 4, intermediate 4, saddle 5 and the path's end (unconfirmed state).", "In rev-vdW-DF2 the atoms' moments differ much from r²SCAN+rVV10's in the surface before the step, the surface after the step, saddle 1, saddle 2, saddle 3, saddle 4, intermediate 4, saddle 5 and the path's end.", "In RPBE the atoms' moments differ much from r²SCAN+rVV10's in the surface before the step, the surface after the step, saddle 1, saddle 2, saddle 3, saddle 4, intermediate 4, saddle 5 and the path's end."], "states": {"about": "All of these are r²SCAN+rVV10's, unless a key names another method. An atom's number is its place in the cell, and a bonded neighbour is any atom within about 1.3 times the sum of the covalent radii, which at a saddle can be a mere contact. Energies count from the surface before the step, with any arriving gas far away. An imaginary wavenumber is from DFT's curvature along a direction that the optimiser's model gave, so its size is a lower limit. Bader's charges are left out where their basins were doubtful, and on a slab with covalent bonds between like atoms, where their signs can mislead. Löwdin's are on another scale, and are too positive by the electrons that their orbitals miss, as their mean shows. Atoms' moments are Hirshfeld's. Where a molecule has no bound empty level, its LUMO is a state of its box. A d band's centre is taken from 10 eV below the Fermi level to 5 eV above. The dipole is the whole cell's, and is positive where its positive end is on top.", "in_order": [{"state": "the surface before the step", "is": "a minimum", "energy_eV": 0.0, "lengths_Å": {"Ti65–Cl69": 4.04, "Ti53–Cl69": 2.42, "Ti56–Cl69": 2.71, "Ti57–Cl69": 2.49}, "bonded_neighbours_Å": {"Ti53": "Cl69 2.42, 10 Ti at 2.69 to 3.23", "Ti56": "Cl68 2.50, Cl70 2.51, Cl69 2.71, 9 Ti at 2.82 to 3.10", "Ti57": "Cl69 2.49, Cl72 2.52, 9 Ti at 2.76 to 3.15", "Ti65": "Ti54 2.30, Ti49 3.10, Ti50 3.12, Ti53 3.23, Ti55 3.32, Ti58 3.37, Cl66 2.44, Cl67 2.53", "Cl69": "Ti53 2.42, Ti57 2.49, Ti56 2.71"}, "loewdin_charges_e": {"Ti53": 0.27, "Ti56": 0.42, "Ti57": 0.31, "Ti65": 0.43, "Cl69": -0.32, "mean of all atoms": 0.15}, "moments_muB": {"cell": 14.28, "Ti53": -0.17, "Ti56": -0.36, "Ti57": -0.57, "Ti65": 1.05, "Cl69": -0.03}, "work_function_eV": 3.91, "d_band_centres_from_the_fermi_level_eV": {"Ti53": 1.0, "Ti56": 0.8, "Ti57": 0.88, "Ti65": 1.07}, "cell's_moment_by_method_muB": {"r²SCAN+rVV10": 14.3, "rev-vdW-DF2": 9.2, "RPBE": 13.9}, "dipole_e_Å": 0.12}, {"state": "the path's start", "is": "a minimum", "energy_eV": 0.0, "lengths_Å": {"Ti65–Cl69": 4.04, "Ti53–Cl69": 2.42, "Ti56–Cl69": 2.71, "Ti57–Cl69": 2.49}}, {"state": "saddle 1", "is": "a saddle", "energy_eV": 0.19, "lengths_Å": {"Ti65–Cl69": 4.07, "Ti53–Cl69": 2.43, "Ti56–Cl69": 2.76, "Ti57–Cl69": 2.48}, "angles_deg": {"Ti53–Cl69–Ti65": 54, "Ti56–Cl69–Ti65": 123, "Ti57–Cl69–Ti65": 113}, "imaginary_wavenumber_per_cm": 61, "bonded_neighbours_Å": {"Ti53": "Cl69 2.43, 10 Ti at 2.67 to 3.29", "Ti56": "Cl70 2.48, Cl68 2.63, Cl69 2.76, 9 Ti at 2.83 to 3.13", "Ti57": "Cl69 2.48, Cl72 2.54, 9 Ti at 2.76 to 3.14", "Ti65": "Ti54 2.31, Ti50 3.07, Ti49 3.09, Ti55 3.27, Ti53 3.29, Ti58 3.38, Cl66 2.47, Cl67 2.55", "Cl69": "Ti53 2.43, Ti57 2.48, Ti56 2.76"}, "loewdin_charges_e": {"Ti53": 0.26, "Ti56": 0.43, "Ti57": 0.31, "Ti65": 0.43, "Cl69": -0.33, "mean of all atoms": 0.15}, "moments_muB": {"cell": 15.39, "Ti53": -0.24, "Ti56": -0.42, "Ti57": -0.62, "Ti65": 1.13, "Cl69": -0.04}, "work_function_eV": 3.86, "dipole_e_Å": 0.16, "other_bonds_since_the_reactants": "Ti52–Cl71 and Ti63–Cl71 formed, and Ti60–Cl71 parted"}, {"state": "intermediate 1", "is": "a minimum", "energy_eV": 0.12, "lengths_Å": {"Ti65–Cl69": 4.12, "Ti53–Cl69": 2.44, "Ti56–Cl69": 2.72, "Ti57–Cl69": 2.47}, "other_bonds_since_the_reactants": "Ti52–Cl71 and Ti63–Cl71 formed, and Ti59–Cl71 and Ti60–Cl71 parted"}, {"state": "saddle 2", "is": "a saddle", "energy_eV": 0.15, "lengths_Å": {"Ti65–Cl69": 4.14, "Ti53–Cl69": 2.43, "Ti56–Cl69": 2.69, "Ti57–Cl69": 2.48}, "angles_deg": {"Ti53–Cl69–Ti65": 52, "Ti56–Cl69–Ti65": 123, "Ti57–Cl69–Ti65": 111}, "imaginary_wavenumber_per_cm": 55, "bonded_neighbours_Å": {"Ti53": "Cl69 2.43, 10 Ti at 2.68 to 3.26", "Ti56": "Cl70 2.48, Cl68 2.65, Cl69 2.69, 9 Ti at 2.83 to 3.13", "Ti57": "Cl69 2.48, Cl72 2.54, 9 Ti at 2.75 to 3.12", "Ti65": "Ti54 2.31, Ti50 3.08, Ti49 3.08, Ti53 3.26, Ti55 3.28, Ti58 3.38, Cl66 2.47, Cl67 2.54", "Cl69": "Ti53 2.43, Ti57 2.48, Ti56 2.69"}, "loewdin_charges_e": {"Ti53": 0.27, "Ti56": 0.43, "Ti57": 0.32, "Ti65": 0.43, "Cl69": -0.33, "mean of all atoms": 0.15}, "moments_muB": {"cell": 17.07, "Ti53": -0.18, "Ti56": -0.25, "Ti57": -0.71, "Ti65": 1.08, "Cl69": -0.04}, "work_function_eV": 3.88, "dipole_e_Å": 0.15, "other_bonds_since_the_reactants": "Ti63–Cl71 formed, and Ti60–Cl71 parted"}, {"state": "intermediate 2", "is": "a minimum", "energy_eV": 0.13, "lengths_Å": {"Ti65–Cl69": 4.11, "Ti53–Cl69": 2.43, "Ti56–Cl69": 2.71, "Ti57–Cl69": 2.48}, "other_bonds_since_the_reactants": "Ti63–Cl71 formed, and Ti60–Cl71 parted"}, {"state": "saddle 3", "is": "a saddle", "energy_eV": 0.24, "lengths_Å": {"Ti65–Cl69": 4.07, "Ti53–Cl69": 2.42, "Ti56–Cl69": 2.72, "Ti57–Cl69": 2.48}, "angles_deg": {"Ti53–Cl69–Ti65": 54, "Ti56–Cl69–Ti65": 125, "Ti57–Cl69–Ti65": 111}, "imaginary_wavenumber_per_cm": 78, "bonded_neighbours_Å": {"Ti53": "Cl69 2.42, 10 Ti at 2.65 to 3.28", "Ti56": "Cl70 2.49, Cl68 2.61, Cl69 2.72, 9 Ti at 2.83 to 3.11", "Ti57": "Cl69 2.48, Cl72 2.48, 9 Ti at 2.75 to 3.17", "Ti65": "Ti54 2.31, Ti50 3.07, Ti49 3.09, Ti53 3.28, Ti55 3.28, Ti58 3.36, Ti59 3.40, Cl66 2.43, Cl67 2.51", "Cl69": "Ti53 2.42, Ti57 2.48, Ti56 2.72"}, "loewdin_charges_e": {"Ti53": 0.26, "Ti56": 0.42, "Ti57": 0.3, "Ti65": 0.43, "Cl69": -0.32, "mean of all atoms": 0.15}, "moments_muB": {"cell": 15.63, "Ti53": -0.26, "Ti56": -0.43, "Ti57": -0.56, "Ti65": 1.06, "Cl69": -0.03}, "work_function_eV": 3.87, "dipole_e_Å": 0.16, "other_bonds_since_the_reactants": "Ti63–Cl71 formed, and Ti60–Cl71 parted"}, {"state": "intermediate 3", "is": "a minimum", "energy_eV": 0.09, "lengths_Å": {"Ti65–Cl69": 4.09, "Ti53–Cl69": 2.45, "Ti56–Cl69": 2.66, "Ti57–Cl69": 2.46}, "other_bonds_since_the_reactants": "Ti62–Cl72 and Ti63–Cl71 formed, and Ti60–Cl71 and Ti60–Cl72 parted"}, {"state": "saddle 4", "is": "a saddle", "energy_eV": 0.14, "lengths_Å": {"Ti65–Cl69": 4.13, "Ti53–Cl69": 2.45, "Ti56–Cl69": 2.64, "Ti57–Cl69": 2.46}, "angles_deg": {"Ti53–Cl69–Ti65": 52, "Ti56–Cl69–Ti65": 125, "Ti57–Cl69–Ti65": 108}, "imaginary_wavenumber_per_cm": 58, "bonded_neighbours_Å": {"Ti53": "Cl69 2.45, 10 Ti at 2.70 to 3.27", "Ti56": "Cl70 2.47, Cl68 2.62, Cl69 2.64, 9 Ti at 2.84 to 3.13", "Ti57": "Cl69 2.46, Cl72 2.54, 9 Ti at 2.76 to 3.09", "Ti65": "Ti54 2.32, Ti50 3.14, Ti49 3.16, Ti53 3.27, Ti55 3.28, Ti58 3.33, Ti59 3.37, Cl66 2.43, Cl67 2.43", "Cl69": "Ti53 2.45, Ti57 2.46, Ti56 2.64"}, "loewdin_charges_e": {"Ti53": 0.28, "Ti56": 0.42, "Ti57": 0.32, "Ti65": 0.44, "Cl69": -0.32, "mean of all atoms": 0.15}, "moments_muB": {"cell": 14.42, "Ti53": -0.36, "Ti56": -0.52, "Ti57": -0.6, "Ti65": 0.85, "Cl69": -0.04}, "work_function_eV": 3.88, "dipole_e_Å": 0.15, "other_bonds_since_the_reactants": "Ti52–Cl71, Ti62–Cl72 and Ti63–Cl71 formed, and Ti59–Cl71, Ti60–Cl71 and Ti60–Cl72 parted"}, {"state": "intermediate 4", "is": "a minimum", "energy_eV": 0.09, "lengths_Å": {"Ti65–Cl69": 4.18, "Ti53–Cl69": 2.46, "Ti56–Cl69": 2.62, "Ti57–Cl69": 2.46}, "bonded_neighbours_Å": {"Ti53": "Cl69 2.46, 10 Ti at 2.72 to 3.29", "Ti56": "Cl70 2.45, Cl69 2.62, Cl68 2.66, 9 Ti at 2.83 to 3.11", "Ti57": "Cl69 2.46, Cl72 2.54, 9 Ti at 2.76 to 3.13", "Ti65": "Ti54 2.32, Ti50 3.17, Ti49 3.19, Ti55 3.29, Ti53 3.29, Ti59 3.32, Ti58 3.32, Cl67 2.42, Cl66 2.44", "Cl69": "Ti57 2.46, Ti53 2.46, Ti56 2.62"}, "loewdin_charges_e": {"Ti53": 0.28, "Ti56": 0.42, "Ti57": 0.33, "Ti65": 0.45, "Cl69": -0.32, "mean of all atoms": 0.15}, "moments_muB": {"cell": 12.94, "Ti53": -0.46, "Ti56": -0.48, "Ti57": -0.64, "Ti65": 0.86, "Cl69": -0.05}, "work_function_eV": 3.88, "dipole_e_Å": 0.14, "other_bonds_since_the_reactants": "Ti52–Cl71, Ti62–Cl72 and Ti63–Cl71 formed, and Ti59–Cl71, Ti60–Cl71 and Ti60–Cl72 parted"}, {"state": "saddle 5", "is": "a saddle", "energy_eV": 0.26, "lengths_Å": {"Ti65–Cl69": 3.0, "Ti53–Cl69": 2.47, "Ti56–Cl69": 3.67, "Ti57–Cl69": 2.57}, "angles_deg": {"Ti53–Cl69–Ti65": 69, "Ti56–Cl69–Ti65": 123, "Ti57–Cl69–Ti65": 129}, "imaginary_wavenumber_per_cm": 66, "bonded_neighbours_Å": {"Ti53": "Cl69 2.47, 10 Ti at 2.70 to 3.13", "Ti56": "Cl70 2.41, Cl68 2.59, 9 Ti at 2.79 to 3.11", "Ti57": "Cl72 2.52, Cl69 2.57, 9 Ti at 2.80 to 3.12", "Ti65": "Ti54 2.32, Ti53 3.13, Ti58 3.13, Ti49 3.18, Ti59 3.29, Ti50 3.36, Cl67 2.44, Cl66 2.64", "Cl69": "Ti53 2.47, Ti57 2.57, Ti58 2.61"}, "loewdin_charges_e": {"Ti53": 0.26, "Ti56": 0.37, "Ti57": 0.34, "Ti65": 0.5, "Cl69": -0.33, "mean of all atoms": 0.15}, "moments_muB": {"cell": 13.41, "Ti53": -0.37, "Ti56": -0.58, "Ti57": -0.67, "Ti65": 1.0, "Cl69": -0.05}, "work_function_eV": 3.85, "dipole_e_Å": 0.17, "other_bonds_since_the_reactants": "Ti52–Cl71, Ti58–Cl69, Ti62–Cl72 and Ti63–Cl71 formed, and Ti59–Cl71, Ti60–Cl71, Ti60–Cl72 and Ti61–Cl67 parted"}, {"state": "the path's end", "is": "a minimum", "energy_eV": 0.24, "lengths_Å": {"Ti65–Cl69": 2.65, "Ti53–Cl69": 2.48, "Ti56–Cl69": 3.85, "Ti57–Cl69": 2.7}, "bonded_neighbours_Å": {"Ti53": "Cl69 2.48, 10 Ti at 2.70 to 3.07", "Ti56": "Cl70 2.42, Cl68 2.61, 9 Ti at 2.78 to 3.06", "Ti57": "Cl72 2.50, Cl69 2.70, 9 Ti at 2.82 to 3.12", "Ti65": "Ti54 2.35, Ti53 3.07, Ti58 3.07, Ti49 3.18, Ti59 3.35, Cl67 2.44, Cl69 2.65, Cl66 2.78", "Cl69": "Ti53 2.48, Ti58 2.59, Ti65 2.65, Ti57 2.70"}, "loewdin_charges_e": {"Ti53": 0.25, "Ti56": 0.36, "Ti57": 0.34, "Ti65": 0.51, "Cl69": -0.32, "mean of all atoms": 0.15}, "moments_muB": {"cell": 13.08, "Ti53": -0.39, "Ti56": -0.66, "Ti57": -0.76, "Ti65": 1.01, "Cl69": -0.05}, "work_function_eV": 3.83, "dipole_e_Å": 0.17, "other_bonds_since_the_reactants": "Ti52–Cl71, Ti58–Cl69, Ti62–Cl72, Ti63–Cl66 and Ti63–Cl71 formed, and Ti59–Cl71, Ti60–Cl71, Ti60–Cl72 and Ti61–Cl67 parted"}, {"state": "the surface after the step", "is": "a minimum", "bonded_neighbours_Å": {"Ti53": "Cl68 2.47, 9 Ti at 2.76 to 3.01", "Ti56": "Cl71 2.55, Cl68 2.56, Cl73 2.56, 9 Ti at 2.89 to 3.01", "Ti57": "Cl68 2.46, 9 Ti at 2.75 to 3.01"}, "loewdin_charges_e": {"Ti53": 0.27, "Ti56": 0.43, "Ti57": 0.27, "mean of all atoms": 0.16}, "moments_muB": {"cell": 6.99, "Ti53": -0.96, "Ti56": -1.01, "Ti57": -0.89}, "work_function_eV": 4.06, "cell's_moment_by_method_muB": {"r²SCAN+rVV10": 7.0, "rev-vdW-DF2": 9.0, "RPBE": 7.3}, "dipole_e_Å": 0.01}, {"state": "the leaving gas", "is": "a molecule of TiCl₃", "lengths_Å": {"Ti65–Cl69": 2.19}, "bonded_neighbours_Å": {"Ti65": "Cl69 2.19, Cl66 2.19, Cl67 2.19", "Cl69": "Ti65 2.19"}, "bader_charges_e": {"Ti65": 1.76, "Cl69": -0.58}, "loewdin_charges_e": {"Ti65": 1.1, "Cl69": -0.33, "mean of all atoms": 0.03}, "moments_muB": {"molecule": 1.0, "Ti65": 1.03}, "homo_lumo_gap_eV": {"r²SCAN+rVV10": 1.98}}]}, "structures": {"about": "Positions in Å of the reacting groups and the atoms that hold them, with the vacuum along +z. The minima and saddles are r²SCAN+rVV10's. The slab is periodic in its plane, so two bonded atoms may be printed a cell apart.", "the path's start": "Ti49 1.53 0.91 12.92; Ti50 0.11 3.46 12.93; Ti53 4.22 0.96 12.90; Ti54 2.90 3.37 12.40; Ti55 1.51 5.78 12.98; Ti56 5.87 -1.65 13.15; Ti57 7.37 0.90 12.90; Ti58 5.69 3.31 13.19; Ti59 4.45 5.73 13.17; Ti61 -1.33 0.96 12.99; Ti63 7.23 5.86 12.85; Ti65 2.68 3.18 14.68; Cl66 4.79 4.19 15.36; Cl67 0.47 1.97 14.95; Cl69 5.74 0.54 14.74", "saddle 1": "Ti49 1.55 0.92 12.92; Ti50 0.15 3.47 12.91; Ti53 4.22 0.95 12.90; Ti54 2.95 3.39 12.41; Ti55 1.58 5.77 12.95; Ti56 5.86 -1.67 13.16; Ti57 7.37 0.92 12.91; Ti58 5.70 3.35 13.25; Ti59 4.49 5.75 13.32; Ti61 -1.31 0.95 12.99; Ti63 7.22 5.77 12.88; Ti65 2.64 3.21 14.69; Cl66 4.73 4.30 15.43; Cl67 0.43 1.97 14.93; Cl69 5.75 0.58 14.76", "saddle 2": "Ti49 1.56 0.92 12.92; Ti50 0.14 3.46 12.91; Ti53 4.24 0.97 12.92; Ti54 2.93 3.38 12.40; Ti55 1.57 5.76 12.94; Ti56 5.86 -1.68 13.15; Ti57 7.36 0.92 12.92; Ti58 5.69 3.44 13.24; Ti59 4.49 5.78 13.33; Ti61 -1.32 0.94 12.98; Ti63 7.24 5.79 12.89; Ti65 2.64 3.21 14.69; Cl66 4.72 4.32 15.43; Cl67 0.44 1.97 14.94; Cl69 5.75 0.48 14.76", "saddle 3": "Ti49 1.55 0.91 12.93; Ti50 0.16 3.48 12.89; Ti53 4.19 0.95 12.89; Ti54 2.93 3.41 12.39; Ti55 1.58 5.81 12.97; Ti56 5.87 -1.65 13.14; Ti57 7.28 0.94 12.85; Ti58 5.66 3.35 13.23; Ti59 4.49 5.75 13.37; Ti61 -1.26 0.93 12.95; Ti63 7.21 5.74 12.91; Ti65 2.63 3.22 14.68; Cl66 4.73 4.19 15.45; Cl67 0.45 2.00 14.94; Cl69 5.71 0.55 14.73", "saddle 4": "Ti49 1.52 0.92 13.00; Ti50 0.17 3.45 12.96; Ti53 4.22 0.95 12.94; Ti54 2.95 3.40 12.42; Ti55 1.58 5.78 12.97; Ti56 5.91 -1.63 13.15; Ti57 7.31 0.96 12.90; Ti58 5.70 3.42 13.19; Ti59 4.49 5.77 13.30; Ti61 -1.44 0.80 12.94; Ti63 7.25 5.79 12.89; Ti65 2.75 3.26 14.73; Cl66 4.80 4.35 15.43; Cl67 0.65 2.11 15.10; Cl69 5.78 0.46 14.76", "saddle 5": "Ti49 1.55 0.99 13.08; Ti50 0.18 3.42 13.08; Ti53 4.24 0.96 12.88; Ti54 2.95 3.37 12.40; Ti55 1.49 5.80 12.96; Ti56 5.94 -1.65 13.08; Ti57 7.28 0.98 13.03; Ti58 5.75 3.36 13.02; Ti59 4.28 5.79 13.00; Ti61 -1.46 0.77 12.85; Ti63 7.23 5.88 13.17; Ti65 3.11 3.23 14.71; Cl66 5.19 4.81 15.09; Cl67 0.94 2.26 15.25; Cl69 5.58 1.53 14.88", "the path's end": "Ti49 1.57 0.99 13.08; Ti50 0.18 3.40 13.11; Ti53 4.26 0.91 12.88; Ti54 2.96 3.36 12.41; Ti55 1.48 5.80 12.95; Ti56 5.95 -1.64 13.06; Ti57 7.23 0.96 13.04; Ti58 5.75 3.38 12.99; Ti59 4.26 5.80 12.98; Ti61 -1.47 0.79 12.85; Ti63 7.22 5.88 13.20; Ti65 3.23 3.13 14.73; Cl66 5.34 4.92 15.01; Cl67 1.01 2.27 15.27; Cl69 5.44 1.69 14.93"}, "notes_on_the_results": {"doubts": ["This slab's lowest state is magnetic in r²SCAN+rVV10, and more weakly so in RPBE, which wasn't checked against a measurement.", "The program warned of the electronic state or energy of saddle 2 (changed order)."]}, "run_times": ["search for an adatom's site with the learned potential PET-MAD and D3(BJ), 2 runs (73 atoms): 516 to 889 s each on 16 vCPUs (AMD EPYC).", "r²SCAN+rVV10 relaxation, with the learned potential PET-MAD choosing the steps, 15 runs (69 to 73 atoms): 412 to 1,307 s each on 32 vCPUs (AMD EPYC, AMD EPYC 9755, Intel Xeon).", "r²SCAN+rVV10 single point, with a search for lower electronic states, 27 runs (69 to 73 atoms): 262 to 1,724 s each on 32 vCPUs (AMD EPYC, AMD EPYC 9755, Intel Xeon, Intel Xeon 6975P-C).", "r²SCAN+rVV10 relaxations of a molecule in the DFT code, from several shapes and spins (4 atoms): 336 s on 8 vCPUs (AMD EPYC).", "starts for a second search with the learned potential PET-MAD and D3(BJ), 2 runs (73 atoms): 171 to 181 s each on 8 vCPUs (AMD EPYC, Intel Xeon).", "searches for saddles and their ends with a learned potential, and not DFT, 7 runs (73 atoms): 8 to 81 s each on one shared H100.", "single points on a second search's paths with the learned potential PET-MAD and D3(BJ), 2 runs (73 atoms): 77 to 81 s each on 4 vCPUs (Intel Xeon).", "search for the step's paths with the learned potential PET-MAD and D3(BJ), 2 runs (73 atoms): 866 to 1,267 s each on 16 vCPUs (AMD EPYC).", "r²SCAN+rVV10 search for saddles and their ends in the DFT code, with the learned potential PET-MAD choosing the steps, 2 runs (73 atoms): 5,738 to 18,011 s each on 32 vCPUs (AMD EPYC, AMD EPYC 9755).", "relaxations with the learned potential PET-MAD and D3(BJ) (69 atoms): 331 s on 8 vCPUs (AMD EPYC).", "r²SCAN+rVV10 relaxation of a molecule in the DFT code, with the learned potential PET-MAD choosing the steps, 2 runs (4 atoms): 54 to 89 s each on 8 vCPUs (AMD EPYC, Intel Xeon).", "r²SCAN+rVV10 single point of a molecule in the DFT code, with a search for lower electronic states, 2 runs (4 atoms): 42 to 46 s each on 8 vCPUs (Intel Xeon).", "rev-vdW-DF2 single point of a molecule in the DFT code, with a search for lower electronic states (4 atoms): 45 s on 8 vCPUs (Intel Xeon).", "RPBE single point of a molecule in the DFT code, with a search for lower electronic states (4 atoms): 24 s on 8 vCPUs (Intel Xeon).", "rev-vdW-DF2 single point, with a search for lower electronic states, 3 runs (73 atoms): 567 to 1,045 s each on 32 vCPUs (AMD EPYC 9755, Intel Xeon 6975P-C).", "RPBE single point, with a search for lower electronic states, 3 runs (73 atoms): 263 to 502 s each on 32 vCPUs (AMD EPYC 9755, Intel Xeon 6975P-C).", "rev-vdW-DF2 single points on 3 structures in the DFT code, with a search for lower electronic states (73 atoms): 2,458 s on 32 vCPUs (AMD EPYC 9755).", "RPBE single points on 3 structures in the DFT code, with a search for lower electronic states (73 atoms): 1,046 s on 32 vCPUs (AMD EPYC 9755).", "r²SCAN+rVV10 force constants by finite differences in the DFT code, 8 runs (69 to 73 atoms): 2,082 to 4,405 s each on 32 vCPUs (AMD EPYC 9755, Intel Xeon, Intel Xeon 6975P-C).", "r²SCAN+rVV10 force constants by finite differences in the DFT code (4 atoms): 227 s on 8 vCPUs (Intel Xeon).", "relaxations with a learned potential, and not DFT (73 atoms): 1 s on one shared H100.", "r²SCAN+rVV10 rough relaxation of a proposed saddle across its mode in the DFT code, with the learned potential PET-MAD choosing the steps, 3 runs (73 atoms): 516 to 1,916 s each on 32 vCPUs (AMD EPYC 9755).", "r²SCAN+rVV10 rough relaxation of a proposed minimum in the DFT code, with the learned potential PET-MAD choosing the steps, 2 runs (73 atoms): 730 to 986 s each on 32 vCPUs (AMD EPYC 9755).", "rev-vdW-DF2 single points on 7 structures in the DFT code, with a search for lower electronic states (73 atoms): 4,639 s on 32 vCPUs (Intel Xeon 6975P-C).", "RPBE single points on 7 structures in the DFT code, with a search for lower electronic states (73 atoms): 2,161 s on 32 vCPUs (Intel Xeon 6975P-C)."]}